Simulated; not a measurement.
{"formula": "CaNiF6", "space_group": "R-3", "property": "Seebeck coefficient against doping and temperature", "of": {"carriers": "electrons"}, "method": {"name": "Boltzmann equation at a constant relaxation time, on r²SCAN+U's bands with spin–orbit coupling", "program": "The DFT code and BoltzTraP2 26.3.1", "known_error": "In our only tests with gaps over 1 eV in r²SCAN, on three oxides and TiCoSb, whose gaps reach 2.2 eV, it fell short of all 14 measured coefficients, typically by a third."}, "notes": ["BoltzTraP2 interpolated the bands from 110 k-points that symmetry leaves distinct, and misses further points near the edges by about 1 meV.", "Each mass is that of one parabolic band with as many electrons and the same conductivity or Seebeck coefficient.", "The values without an axis are for grains of all orientations side by side.", "While one sign of carrier conducts, the coefficient depends on how the relaxation time changes with energy, and not on its length. The second set of values has scattering in proportion to the density of states, which in doped crystals missed measurements by more, nearly always falling short, and sometimes had the wrong sign.", "Doping only moves the Fermi level in the static crystal's bands, which is crude at 10²¹ per cm³. Phonon drag and polarons are left out, and whether the crystal can be so doped or so heated isn't calculated.", "The remaining notes are on the crystal's structure and ground state.", "In a compound of low-spin Fe, Co or Ni without moments, the gap in r²SCAN+U can be too wide as well as too narrow."], "caution": "Some of these results are doubtful; see the notes after them.", "values": {"net_doping_per_cm3": [1e+18, 1e+19, 1e+20, 1e+21], "seebeck_coefficient_microvolt_per_K": {"300 K": [-824, -625, -427, -232], "600 K": [-876, -677, -479, -280], "900 K": [-892, -693, -495, -295]}, "seebeck_coefficient_with_scattering_by_density_of_states_microvolt_per_K": {"300 K": [-762, -563, -366, -173], "600 K": [-840, -642, -443, -245], "900 K": [-869, -670, -472, -273]}, "seebeck_coefficient_by_axis_microvolt_per_K": {"a": {"300 K": [-821, -623, -425, -229], "600 K": [-874, -675, -477, -278], "900 K": [-891, -692, -494, -294]}, "c": {"300 K": [-830, -632, -434, -238], "600 K": [-880, -682, -483, -284], "900 K": [-894, -696, -497, -298]}}, "conductivity_over_relaxation_time_1e18_per_ohm_m_s": {"300 K": [0.003, 0.03, 0.3, 2.8], "600 K": [0.0016, 0.016, 0.16, 1.5], "900 K": [0.001, 0.01, 0.1, 0.99]}, "conductivity_over_relaxation_time_by_axis_1e18_per_ohm_m_s": {"a": {"300 K": [0.0032, 0.031, 0.31, 2.9], "600 K": [0.0016, 0.016, 0.16, 1.5], "900 K": [0.0011, 0.011, 0.11, 1.0]}, "c": {"300 K": [0.0026, 0.026, 0.26, 2.5], "600 K": [0.0014, 0.014, 0.14, 1.4], "900 K": [0.00097, 0.0097, 0.096, 0.94]}}, "fermi_level_above_the_conduction_band_bottom_eV": {"300 K": [-0.19, -0.14, -0.08, -0.01], "600 K": [-0.45, -0.33, -0.21, -0.09], "900 K": [-0.72, -0.54, -0.36, -0.18]}, "conductivity_mass_in_electron_masses": {"300 K": [9.4, 9.5, 9.5, 10], "600 K": [18, 18, 18, 19], "900 K": [27, 27, 28, 28]}, "seebeck_mass_in_electron_masses": {"300 K": [13, 13, 13, 13], "600 K": [9.6, 9.6, 9.6, 9.3], "900 K": [7.3, 7.3, 7.3, 7.0]}, "highest_power_factor_over_relaxation_time_1e10_W_per_m_K2_s": {"300 K": 15, "600 K": 12, "900 K": 8.6}, "doping_at_that_power_factor_per_cm3": {"300 K": 1e+21, "600 K": 1e+21, "900 K": 1e+21}, "seebeck_coefficient_at_that_power_factor_microvolt_per_K": {"300 K": -232, "600 K": -280, "900 K": -295}, "gap_of_these_bands_eV": 2.71}, "structure": {"cell": {"a": 5.032, "c": 13.985}, "sites": [["Ca", "3a", 0, 0, 0], ["Ni", "3b", 0, 0, 0.5], ["F", "18f", 0.0192, 0.2958, 0.4263]], "relaxed_in": "r²SCAN+U (U = 2.4 eV on Ni)", "starting_structure": "a calculated one from the Materials Project"}, "ground_state": {"method": "r²SCAN+U", "program": "dft", "energy_above_hull_meV_per_atom": 0, "magnetic_order": "none"}, "notes_on_the_results": {"notes": ["The electrons are so heavy that they may hop rather than move in bands, which the calculation assumes.", "The bands have a gap of 2.71 eV, against a gap of 2.71 eV without spin–orbit coupling.", "Within 0.3 eV of their bottom, the conduction bands have minima at the zone-boundary point k = (0, 0.5, 1) (3 valleys), at Γ (one valley, 0.07 eV higher) and at a point near k = (0.17, 0.36, 1.27) (6 valleys, 0.10 eV higher). Here k is in the reciprocal axes of the conventional cell. Valleys with a barrier of under 15 meV between them count as one.", "The highest power factor is sought among the dopings of 10¹⁷ to 10²¹ per cm³ that give the coefficient the carriers' own sign, and leave the Fermi level within 0.5 eV of the gap. At 300, 600 and 900 K it is still rising at one of those limits."]}, "run_times": {"this_property": ["r²SCAN+U+SOC single point with band energies, 2 runs (8 atoms, 98 k-points): 8 s (bands at 74 k-points) and 10 s (bands at 76 k-points) on 16 vCPUs (AMD EPYC).", "BoltzTraP2, band interpolation and Boltzmann transport (8 atoms, 14 bands, 110 irreducible k-points): 8 s on 4 vCPUs (AMD EPYC).", "BoltzTraP2, band interpolation and search for valleys (8 atoms, 14 bands, 110 irreducible k-points): 3 s on 4 vCPUs (AMD EPYC).", "Together these used 5.5 vCPU-minutes."]}}